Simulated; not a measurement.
{"step": "Rh(CH3C(O)CHC(CH2)O)(C2H4)2* → Rh(C2H4)2* + CH3C(O)CHC(CH2)O*", "face": "Rh(211)", "about": "Part of a network of reactions for the thermal atomic layer deposition of Rh on itself. The slab was cut from the crystal at rev-vdW-DF2's lattice (a = 3.811 Å), and is 8.4 Å thick, with its lowest 50% of atoms held. It has (111) terraces three atoms wide, between (100) steps. In rev-vdW-DF2's tests of this slab with Cl, CO and an adatom, a finer k-mesh than the energies' moved an energy of adsorption by up to 0.02 eV (1.3%), a wider cell (where the site was the same) by 0.006 eV (0.4%), and more held layers by 0.03 eV (1.7%), where the percentages are of those energies' mean size. The clean slab has no moment in rev-vdW-DF2, but r²SCAN+rVV10 has a magnetic state that is 2 meV an atom lower, which isn't used.", "method": "Plane-wave PAW DFT in our DFT code. rev-vdW-DF2 made the structures and vibrations, from starts that learned potentials proposed, and r²SCAN+rVV10, optB88-vdW and RPBE are single points on those structures. optB88-vdW is close kin to rev-vdW-DF2, so their agreement shows little, and RPBE has no dispersion, so it binds large fragments too weakly. A star marks what is adsorbed. Each fragment is alone in its cell on a clean face, where a film that grows is crowded and rough. Energies are electronic, with no zero-point energy unless they say so. The slab is Rh120, with its lowest 60 atoms held, in a cell of 1.78 nm² by 25 Å, with a dipole correction. Its k-mesh is 2×2 shifted for structures and 2×2 shifted for energies, which are extrapolated from a Gaussian smearing of 0.2 eV. Each energy had a search for lower electronic states. rev-vdW-DF2's also tested for a magnet, and the other methods have spin only where it found one. Wavenumbers are with the slab held still, so by the reduced mass the stretch of a bond to one of its atoms is too low, by up to about half where that atom is much the lighter. Reactants and products are each at their lowest found, and apart, from runs that aren't among those timed here. Atoms count as bonded within 1.22 times the sum of their covalent radii plus 0.1 Å, and hollows of different stacking aren't told apart.", "search": "The learned potential PET-MAD began 32 scans, and refined the lowest, which it also tried at 24 other places. Another learned potential climbed from 32 copies of the lowest tops. DFT tried 2 of the lowest paths, and a lower one may exist. Moves between sites and conformers are taken to be faster than the step. One calculator jumped between all these structures, which is the likely cause of any warning on its trajectory's energy.", "known_errors": ["Against 15 barriers of small molecules on Ru, Rh, Ir and NiAl, derived from measurements (three are those of functionals that match molecular beams, one of them RPBE), the mean absolute error was 0.41 eV (46% of the mean size) in rev-vdW-DF2, 0.50 (55%) in r²SCAN+rVV10, 0.35 (39%) in optB88-vdW and 0.16 (18%) in RPBE. On average rev-vdW-DF2 put the 7 from the gas 0.56 eV (77%) too low, the 5 splittings on the surface 0.29 eV (31%) too low and the 3 recombinations 0.28 eV (22%) too high. In rev-vdW-DF2, 29 differences between them of over 0.2 eV (0.87 on average) were 58% off, and 86% had the right sign. So rev-vdW-DF2 missed our pass mark (0.2 eV and 25%, with differences under 50% off and 85% right in sign). RPBE met it. Trends between faces are barely tested. No measured case had a halogen, a precursor or a large ligand, or was on Mo or a silicide.", "In all 26 whole reactions that were checked against tabulated enthalpies (of metal halides, carbonyls and RuO₄), all four methods put the way from the gaseous precursor to the film too far uphill, by a mean 1.6 to 1.9 eV a molecule (47% to 57% of the mean size). Their spread doesn't show this error, and how it's shared among the steps is unknown.", "A random 162 steps were searched again on PET-MAD alone, about three times as hard and from another seed. In rev-vdW-DF2 its top was over 0.1 eV lower (about 14% of a typical barrier) in 24, and that much higher in 11. Only 10 of the lower ones were converged saddles that lead to the products, and those were at most 0.5 eV lower.", "As a test of the program alone, VASP made r²SCAN+rVV10 single points on the same structures for 1099 steps of smaller fragments without spin. Its barriers differed from our DFT code's by a mean 0.004 eV (0.6% of their mean size), and by at most 0.03."], "outcome": "The top is a saddle that was converged on DFT's forces, with a negative curvature along its mode. DFT relaxations from its two sides gave the structures before and after it. Those could stop at 0.05 eV/Å, so either may be a shelf and no true minimum.", "top_above_the_reactants_eV": {"rev-vdW-DF2": 0.85, "r²SCAN+rVV10": 0.89, "optB88-vdW": 0.87, "RPBE": 0.71, "range": "0.18 eV, 22% of their mean size (0.04 eV without RPBE)"}, "reaction_energy_eV": {"rev-vdW-DF2": -0.28, "r²SCAN+rVV10": -0.24, "optB88-vdW": -0.29, "RPBE": -0.62, "range": "0.38 eV, 106% of their mean size (0.05 eV without RPBE)", "signs": "agree"}, "rates": {"about": "By transition-state theory, at kT/h over the highest in free energy of the top and the two sides, with no tunnelling, diffusion or count of equivalent paths. Where two fragments meet, a constant is per site, and is to be multiplied by both coverages. The adsorbate's atoms vibrate harmonically on a rigid slab, with imaginary modes and those under 50 cm⁻¹ raised to that, which understates the entropy of what is loosely bound.", "°C": [200, 300, 400], "forward": {"rev-vdW-DF2_zero_point_change_to_the_top_eV": -0.02, "rev-vdW-DF2_prefactor_over_the_top_at_300_°C_per_s": "2.2e+13", "log10_rate_constant_per_s": {"rev-vdW-DF2": [4.5, 6.1, 7.2], "r²SCAN+rVV10": [4.1, 5.7, 6.9], "optB88-vdW": [4.3, 5.9, 7.1], "RPBE": [6.0, 7.3, 8.3], "range": [1.9, 1.6, 1.4], "range_without_RPBE": [0.4, 0.4, 0.3]}}, "backward": {"rev-vdW-DF2_zero_point_change_to_the_top_eV": -0.05, "rev-vdW-DF2_prefactor_over_the_top_at_300_°C_per_s": "5.3e+12", "log10_rate_constant_per_s": {"rev-vdW-DF2": [1.2, 3.3, 4.7], "r²SCAN+rVV10": [1.2, 3.3, 4.7], "optB88-vdW": [0.9, 3.0, 4.5], "RPBE": [-0.8, 1.6, 3.3], "range": [2.0, 1.7, 1.4], "range_without_RPBE": [0.3, 0.3, 0.2]}}}, "in_rev-vdW-DF2": {"apart": {"Rh(CH3C(O)CHC(CH2)O)(C2H4)2*": "Rh to 5 Rh; C to 1 Rh (×4); C to 2 Rh; H to 1 Rh; O to 1 Rh (×2)", "Rh(C2H4)2*": "Rh to 5 Rh; C to 2 Rh; H to 1 Rh", "CH3C(O)CHC(CH2)O*": "C to 1 Rh (×4); O to 1 Rh (×2)"}, "along_the_path": {"before": {"eV_against_the_top_on_the_structures_mesh": -0.66, "parting_Rh1–O18_Å": 2.17, "bonded": "Rh to 5 Rh; C to 1 Rh (×5); O to 1 Rh (×2)"}, "top": {"eV_against_the_top_on_the_structures_mesh": 0.0, "parting_Rh1–O18_Å": 3.17, "bonded": "Rh to 5 Rh; C to 2 Rh (×2); H to 1 Rh; C to 1 Rh (×3); O to 2 Rh; O to 1 Rh"}, "after": {"eV_against_the_top_on_the_structures_mesh": -0.21, "parting_Rh1–O18_Å": 4.01, "bonded": "Rh to 5 Rh; C to 2 Rh; H to 1 Rh; C to 1 Rh (×3); O to 1 Rh (×2)"}}, "at_the_top": {"bonds_to_the_slab_Å": {"Rh1–Rh(s)": [2.6, 2.61, 2.63, 2.73, 2.84], "C5–Rh(s)": [2.09, 2.47], "H6–Rh(s)": [1.96], "C8–Rh(s)": [2.52], "C14–Rh(s)": [2.37, 2.42], "C17–Rh(s)": [2.09], "O18–Rh(s)": [2.23, 2.36], "C19–Rh(s)": [2.24], "O26–Rh(s)": [2.07]}, "own_bonds_Å": {"Rh1–C2": 2.16, "C2–C5": 1.48, "C5–H6": 1.15, "Rh1–C8": 2.21, "Rh1–C11": 2.14, "C8–C11": 1.41, "C14–C17": 1.46, "C17–O18": 1.34, "C17–C19": 1.46, "C19–C21": 1.43, "C21–C22": 1.5, "C21–O26": 1.28}, "bader_charge_e": -0.8, "bader_charges_e": {"Rh1": 0.24, "C2": -0.09, "C5": -0.17, "C8": -0.14, "C11": -0.07, "C14": -0.17, "C17": 0.57, "O18": -1.01, "C19": -0.12, "C21": 0.79, "C22": 0.01, "O26": -1.06}, "work_function_eV": {"clean": 5.14, "with_it": 4.45}, "d_band_centre_of_the_bonded_atoms_when_clean_eV": -1.72, "largest_move_of_a_slab_atom_Å": 0.28, "wavenumbers_cm-1": "46i 61 72 74 82 104 109 117 129 130 149 162 164 191 216 240 273 282 291 323 366 377 385 416 455 505 551 553 593 629 630 653 708 783 796 844 861 869 901 908 918 930 940 972 988 996 1052 1112 1148 1166 1181 1186 1212 1271 1313 1330 1358 1369 1373 1386 1408 1429 1438 1449 2430 2758 2850 2946 2955 2986 2995 3011 3027 3046 3050 3061 3075 3096", "structure_Å": "Rh1 0.00 0.00 0.92; C2 -0.27 -1.62 2.31; H3 -0.58 -1.14 3.24; H4 0.77 -1.96 2.36; C5 -1.22 -2.66 1.85; H6 -0.74 -3.70 1.83; H7 -2.16 -2.73 2.42; C8 -1.16 1.28 2.30; H9 -1.81 0.68 2.94; H10 -1.66 2.18 1.86; C11 0.22 1.36 2.55; H12 0.66 0.84 3.40; H13 0.79 2.22 2.18; C14 3.49 -1.47 1.61; H15 4.05 -2.21 2.20; H16 2.41 -1.67 1.55; C17 3.86 -0.07 1.79; O18 2.98 0.90 1.51; C19 5.23 0.18 2.21; H20 5.74 -0.64 2.72; C21 5.88 1.45 2.25; C22 7.26 1.56 2.82; H23 7.35 2.49 3.39; H24 7.97 1.63 1.98; H25 7.53 0.70 3.45; O26 5.39 2.53 1.77; Rh(s) -0.06 1.45 -1.40; Rh(s) 0.48 -1.22 -1.34; Rh(s) 2.33 0.57 -0.60; Rh(s) -2.25 0.97 0.04; Rh(s) -1.78 -1.74 0.06; Rh(s) -1.17 -4.33 0.03; Rh(s) 2.91 -2.13 -0.64; Rh(s) 4.98 -0.46 0.07; Rh(s) 4.20 2.32 0.08"}}, "notes": ["Whatever has over nine atoms other than H is in a wider cell than the rest. Each energy is taken against its own cell's clean slab."], "doubts": ["Some of these results are doubtful; see the notes after them."], "notes_on_the_results": {"doubts": ["Rh(C2H4)2* has a pose 0.15 eV lower in rev-vdW-DF2 that counts as broken, though its Rh–C distance is only 2.75 Å, so its energy depends on where a bond is taken to end."]}, "run_times": ["a search for a fragment's poses with the learned potential PET-MAD (146 atoms): 1,552 s on 16 vCPUs (AMD EPYC).", "a search for a step's saddles with the learned potential PET-MAD (146 atoms): 1,151 s on 16 vCPUs (AMD EPYC).", "rev-vdW-DF2 search for a saddle and its ends in our DFT code, with the learned potential PET-MAD choosing the steps, 2 runs (146 atoms): 1,470 to 3,344 s each on 16 vCPUs (AMD EPYC).", "rev-vdW-DF2 relaxation of a slab in our DFT code (120 atoms): 124 s on 16 vCPUs (AMD EPYC).", "rev-vdW-DF2 single point on a slab in our DFT code, with a search for lower electronic states, 3 runs (120 to 146 atoms): 351 to 1,173 s each on 16 vCPUs (Intel Xeon).", "r²SCAN+rVV10 single point on a slab in our DFT code, with a search for lower electronic states, 2 runs (120 to 146 atoms): 295 to 1,144 s each on 16 vCPUs (AMD EPYC, Intel Xeon).", "optB88-vdW single point on a slab in our DFT code, with a search for lower electronic states, 2 runs (120 to 146 atoms): 85 to 122 s each on 16 vCPUs (AMD EPYC).", "RPBE single point on a slab in our DFT code, with a search for lower electronic states, 2 runs (120 to 146 atoms): 77 to 174 s each on 16 vCPUs (AMD EPYC, Intel Xeon).", "searches for saddles and their ends with a learned potential, and not DFT (146 atoms): 31 s on one shared H100.", "rev-vdW-DF2 force constants of an adsorbate by finite differences in our DFT code, 5 runs (146 atoms): 1,678 to 3,626 s each on 16 vCPUs (AMD EPYC, Intel Xeon)."]}